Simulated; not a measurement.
{"formula": "TaFeSi2", "space_group": "Immm", "property": "relaxed structure and formation energy", "method": {"name": "r²SCAN", "program": "dft", "known_error": "On magnetic metals in our tests, it missed measured formation enthalpies by 0.08 eV per atom and volumes by 2% on average. Its competing phases and elements may have used any of our builds. Put on one zero, their energies agreed within 0.13 meV per atom in nine of ten, but about one magnetic run in fifty ended in another state."}, "notes": ["A learned potential took the relaxation's first steps, and DFT finished it. No distortion of lower symmetry was looked for, except any that an order of spins or orbitals brings, so the crystal may be unstable against one.", "The values with spin–orbit coupling rest on a further run, with no atom moved and the spins started along c. All the others leave it out.", "The hull is built from a list of measured and predicted phases of these elements, in the same method. Most of those were relaxed by a learned potential and then loosely by DFT, which in a few left the potential's cell as it was.", "In our tests the cohesive energies of 22 transition metals missed by 0.4 eV per atom on average, and a compound carries its elements' errors in proportion.", "The states at the Fermi level are averaged over about 0.1 eV.", "A label such as Ta1 counts that element's sites, in the structure's order.", "The formation energy is relative to bcc Ta, ferromagnetic bcc Fe and diamond Si.", "Our list of phases has no other structure of this formula, so none was compared.", "r²SCAN puts the magnetic metals Cr, Fe and Co too low in energy beside many of their compounds, so one that has been made can seem unstable, most of all where that element is among its competing phases. In our tests, the formation energies of CoSb, Co₂P, Zr₂Co, HfCo₂, FeGe, FeSi and Cr₃Si lay about 0.1 to 0.2 eV per atom above measured ones, but those of Pt's alloys with Cr or Fe (CrPt₃, FePt, FePt₃ and Fe₃Pt) lay about as far below.", "r²SCAN can give a metal moments that are too large, or that the real one lacks, and can choose the wrong order."], "structure": {"cell": {"a": 5.032, "b": 7.529, "c": 16.38}, "sites": [["Ta", "4i", 0, 0, 0.1414], ["Ta", "8l", 0, 0.2616, 0.4063], ["Fe", "4g", 0, 0.2508, 0], ["Fe", "8k", 0.25, 0.25, 0.25], ["Si", "4e", 0.2595, 0, 0], ["Si", "4f", 0.2595, 0.5, 0], ["Si", "4i", 0, 0, 0.2995], ["Si", "4j", 0.5, 0, 0.2131], ["Si", "8l", 0, 0.3461, 0.1365]], "relaxed_in": "r²SCAN", "before_relaxation": {"source": "a calculated one from the Open Quantum Materials Database", "space_group": "Immm", "cell": {"a": 5.057, "b": 7.557, "c": 16.444}, "sites": [["Ta", "4i", 0, 0, 0.1402], ["Ta", "8l", 0, 0.2601, 0.406], ["Fe", "4g", 0, 0.2516, 0], ["Fe", "8k", 0.25, 0.25, 0.25], ["Si", "4e", 0.2601, 0, 0], ["Si", "4f", 0.2611, 0.5, 0], ["Si", "4i", 0, 0, 0.2983], ["Si", "4j", 0.5, 0, 0.2127], ["Si", "8l", 0, 0.3458, 0.1374]]}}, "values": {"formation_energy_eV_per_atom": -0.431, "energy_above_hull_meV_per_atom": 25, "cohesive_energy_eV_per_atom": 5.92, "band_gap_eV": 0.0, "states_at_fermi_level_per_eV_per_atom": 0.36, "unenhanced_sommerfeld_coefficient_mJ_per_K2_per_mol_of_atoms": 0.85, "density_g_per_cm3": 9.41, "volume_Å3_per_atom": 12.93, "magnetic_order": "antiferromagnetic", "kind_of_order_is_decided_in_this_method": true, "net_moment_μB_per_formula_unit": 0.0, "formation_energy_with_spin_orbit_eV_per_atom": -0.429, "band_gap_with_spin_orbit_eV": 0.0, "states_at_fermi_level_with_spin_orbit_per_eV_per_atom": 0.37, "dimensions_of_bonding": 3, "is_polar": false, "nearest_neighbours_Å": {"Fe–Si": 2.29, "Si–Si": 2.32, "Ta–Si": 2.59}, "neighbours": {"Ta1": "7 Si at 2.59 to 2.78 Å, 6 Fe (4 at 2.88 and 2 at 2.99 Å) and 4 Ta at 3.19 Å", "Ta2": "8 Si at 2.63 to 2.77 Å, 4 Fe (2 at 2.85 and 2 at 2.95 Å) and 3 Ta (1 at 3.07 and 2 at 3.19 Å)", "Fe1": "6 Si (2 at 2.29, 2 at 2.30 and 2 at 2.35 Å) and 6 Ta (4 at 2.95 and 2 at 2.99 Å) [icosahedron]", "Fe2": "6 Si (2 at 2.34, 2 at 2.36 and 2 at 2.41 Å), 2 Fe at 2.52 Å and 4 Ta (2 at 2.85 and 2 at 2.88 Å) [icosahedron]", "Si1": "2 Fe at 2.30 Å, 2 Si at 2.42 and 2.61 Å and 6 Ta (4 at 2.65 and 2 at 2.66 Å)", "Si2": "2 Fe at 2.29 Å, 2 Si at 2.42 and 2.61 Å and 4 Ta at 2.77 Å", "Si3": "4 Fe at 2.41 Å and 3 Ta (1 at 2.59 and 2 at 2.63 Å)", "Si4": "4 Fe at 2.34 Å, 4 Ta (2 at 2.65 and 2 at 2.78 Å) and 2 Si at 2.72 Å", "Si5": "2 Si at 2.32 and 2.72 Å, 3 Fe (1 at 2.35 and 2 at 2.36 Å) and 3 Ta (1 at 2.61 and 2 at 2.74 Å)"}, "lowest_mixture_of_other_formulas": [{"formula": "Ta4Fe4Si7", "space_group": "I4/mmm", "share_of_atoms": 0.833, "formation_energy_eV_per_atom": -0.473, "structure_is_from": "the Materials Project"}, {"formula": "FeSi2", "space_group": "Cmce", "share_of_atoms": 0.083, "formation_energy_eV_per_atom": -0.284, "structure_is_from": "the Materials Project"}, {"formula": "TaSi2", "space_group": "P6_422", "share_of_atoms": 0.083, "formation_energy_eV_per_atom": -0.46, "structure_is_from": "the Materials Project"}], "energy_above_that_mixture_meV_per_atom": 25}, "notes_on_the_results": {"notes": ["The relaxed crystal is itself among the listed phases, one from OQMD."]}, "run_times": {"relaxation_and_ground_state": ["The learned potential PET-OMat, first guess at the structure, which DFT may not use (24 atoms): 9 s on 4 vCPUs (AMD EPYC).", "r²SCAN single point, 16 runs: from 34 s (24 atoms, 36 k-points, spin-polarised) to 8.3 min (48 atoms, 140 k-points, spin-polarised) on 4 vCPUs, summing to 36 min.", "r²SCAN single point, 6 runs (spin-polarised): from 3 s (24 atoms, 240 k-points, light settings) to 12 s (48 atoms, 120 k-points, light settings) on one H100 GPU, summing to 36 s.", "r²SCAN single point, 6 runs (spin-polarised, light settings): from 34 s (24 atoms, 240 k-points) to 7.5 min (48 atoms, 120 k-points) on 16 vCPUs, summing to 17 min.", "r²SCAN relaxation, 2 runs (24 atoms, 135 k-points, spin-polarised): 66 s (6 steps) and 1.7 min (8 steps) on 4 vCPUs (AMD EPYC 9R05).", "r²SCAN relaxation, 5 runs (spin-polarised): from 5 s (24 atoms, 135 k-points, 6 steps) to 9 s (24 atoms, 135 k-points, 9 steps) on one H100 GPU, summing to 32 s.", "r²SCAN single point, 2 runs (48 atoms, spin-polarised, light settings): 2.1 min (80 k-points) and 17 min (120 k-points) on 16 vCPUs (Intel Xeon).", "r²SCAN single point (48 atoms, 120 k-points, spin-polarised, light settings): 24 s on one H100 GPU.", "r²SCAN single point (24 atoms, 160 k-points, spin-polarised, light settings): 4.8 min on 32 vCPUs (Intel Xeon).", "r²SCAN single point with band energies (24 atoms, 320 k-points, bands at 273 k-points, spin-polarised): 85 s on 16 vCPUs (AMD EPYC).", "r²SCAN single point with density of states (24 atoms, 72 k-points, 576-point k-mesh for the density of states, spin-polarised): 5 s on one H100 GPU.", "r²SCAN+SOC single point with density of states (24 atoms, 72 k-points, 576-point k-mesh for the density of states): 5.5 min on 16 vCPUs (AMD EPYC).", "Together these used 17 vCPU-hours and 97 s of an H100."]}}